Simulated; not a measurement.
{"reaction": "Si(CH2Ph)(NMe2)3 → Si(NMe2)3 + CH2Ph", "what": "Loss of CH2Ph from (benzyl)tris(dimethylamino)silane as a radical, in the gas", "ligands": {"CH2Ph": "benzyl", "NMe2": "dimethylamido"}, "about": "Each species is calculated as one uncharged molecule in vacuum, in its lowest form found, whatever its form in a real solid, liquid or vapour. Molecules are chosen to fill series, and some have never been made.", "series": ["Loss of CH2Ph from M(CH2Ph)(NMe2)3 as a radical, in the gas", "Loss of X from Si(NMe2)3X as a radical, in the gas", "Loss of CH2Ph from Si(CH2Ph)Z3 as a radical, in the gas"], "method": {"program": "The DFT code, in Gaussian basis sets, with all electrons and scalar relativity (X2C).", "structures": "Shapes, conformers and spins were searched with the learned potential OrbMol-v2. The lowest few of each spin were then relaxed in PBE0-D3(BJ), which also gave the harmonic vibrations. That used x2c-TZVPPall on C and H, and the energies' basis on other atoms.", "energies": "Single points on those structures, each with a search for lower electronic states, in x2c-TZVPPall (quadruple zeta from K on) with added diffuse functions, and with no counterpoise correction. Open shells are unrestricted, and so is a singlet where that lowers it. Each species has the spin that is lowest in ωB97M-V, which is the main method. ωB97M(2) is a double hybrid.", "CCSD(T)": "On restricted Hartree–Fock orbitals, in x2c-TZVPPall, plus MP2's change on going to x2c-QZVPPall with added diffuse functions. Hf to Hg instead have cc-pwCVTZ-PP and cc-pwCVQZ-PP, with core potentials. The valence is correlated, with any shells just under it, and the rest is frozen. It isn't extrapolated to a complete basis.", "thermal_terms": "An ideal gas at 1 bar, of rigid rotors with PBE0-D3(BJ)'s unscaled harmonic vibrations. The entropy of modes under about 100 cm⁻¹ is damped by Grimme's formula. Only one conformer counts, so entropies and free energies of floppy molecules are rough. All the methods share these terms, and the spin–orbit shift.", "charges_and_bond_orders": "Intrinsic charges and spin populations come from the DFT code's own form of intrinsic atomic orbitals, and bond orders are Wiberg–Mayer indices in similar orbitals.", "spin_orbit_coupling": "Only degenerate radicals' first-order lowering is counted, from their PBE0 orbitals, or for a free atom from the DFT code's built-in PBE atom."}, "check_against_measurements": "On 36 measured main-group bond enthalpies (nearly all to H, halogens or alkyls, and none of them to Ga or In), ωB97M-V is off by a mean of 10 kJ/mol (3.1%), and passes the marks that were set beforehand. Its changes between like molecules are 18% off, and 40 of the 40 clear ones have the right sign. The other methods' mean errors are PBE0-D3(BJ) 4.7% on 39, r²SCAN-D4 5.4% on 39, ωB97M(2) 3.3%, CCSD(T) 3.3% on 38. Cases that the two ωB97M functionals were probably fitted to don't count for those.", "check_of_the_search": "Of 139 random reactions that were searched again, with 2.5 times the effort and other random starts, 0 of 263 species and 2 of 32 saddles came out over 4 kJ/mol lower. The largest fall in a barrier was 41 kJ/mol (13%). The reaction enthalpies moved by a mean of 0.1 kJ/mol (0.04%). That leaves out 1 whose repeat hadn't ended.", "products_less_reactants": {"enthalpy_at_298_K_kJ_per_mol": {"ωB97M-V": 348.0, "PBE0-D3(BJ)": 318.6, "r²SCAN-D4": 296.5, "ωB97M(2)": 345.5, "CCSD(T)": 338.2}, "agreement": "The 5 values agree on its sign. They span 51 kJ/mol, or 15% of ωB97M-V's.", "its_parts_kJ_per_mol": {"ωB97M-V electronic energy": 361.1, "spin–orbit shift": 0.0, "PBE0-D3(BJ) zero-point energy": -15.2, "heating to 298 K": 2.1}, "PBE0-D3(BJ)_entropy_at_298_K_J_per_mol_K": 210, "ωB97M-V_Gibbs_energy_at_1_bar_kJ_per_mol": {"298 K": 285, "500 K": 241, "700 K": 196}, "D3(BJ)_dispersion's_part_of_PBE0's_value_kJ_per_mol": 32.3}, "the_broken_bond_in_PBE0-D3(BJ)": {"ligand": "CH2Ph", "distances_Å": {"Si–C": 1.892}, "bond_order": 0.77, "relaxed_force_constant_N_per_m": 253, "ligand's_intrinsic_charge_e": -0.34, "ligand's_Bader_charge_e": -0.72, "electronic_energy_to_part_the_unrelaxed_fragments_kJ_per_mol": 395, "their_relaxation_afterwards_kJ_per_mol": {"the rest": -5, "the ligand": -58}}, "ceilings_on_the_rate": {"method": "A rough ceiling, as no path was searched: the equilibrium constant, times the rate at which the two products would rejoin if every collision of hard spheres 5 Å across did so, and at most kT/h. A barrier to rejoining, a change of spin or the need to line up makes the real rate lower, perhaps by powers of ten. It's the forward rate alone, in the high-pressure limit, so a small molecule at a reactor's pressure can be far slower, and a surface far faster. The rates aren't checked against measurements, and an error of 10 kJ/mol changes one 8-fold at 300 °C. The methods share their entropies, whose error can be tenfold too, and isn't in the spread.", "200 °C": {"log10_of_the_rate_per_s": {"ωB97M-V": -17.5, "PBE0-D3(BJ)": -14.3, "r²SCAN-D4": -11.8, "ωB97M(2)": -17.3, "CCSD(T)": -16.4}, "spread_across_methods_in_powers_of_ten": 5.7, "in_ωB97M-V": {"set_by": "the products' parting", "ΔH_kJ_per_mol": 347, "log10_of_the_prefactor_of_exp(−ΔH/RT)_per_s": 20.8}}, "300 °C": {"log10_of_the_rate_per_s": {"ωB97M-V": -10.8, "PBE0-D3(BJ)": -8.1, "r²SCAN-D4": -6.1, "ωB97M(2)": -10.6, "CCSD(T)": -9.9}, "spread_across_methods_in_powers_of_ten": 4.7, "in_ωB97M-V": {"set_by": "the products' parting", "ΔH_kJ_per_mol": 347, "log10_of_the_prefactor_of_exp(−ΔH/RT)_per_s": 20.8}}, "400 °C": {"log10_of_the_rate_per_s": {"ωB97M-V": -6.1, "PBE0-D3(BJ)": -3.8, "r²SCAN-D4": -2.1, "ωB97M(2)": -5.9, "CCSD(T)": -5.3}, "spread_across_methods_in_powers_of_ten": 4.0, "in_ωB97M-V": {"set_by": "the products' parting", "ΔH_kJ_per_mol": 346, "log10_of_the_prefactor_of_exp(−ΔH/RT)_per_s": 20.7}}}, "species": [{"species": "Si(CH2Ph)(NMe2)3", "name": "(benzyl)tris(dimethylamino)silane", "formula": "C13H25N3Si", "spin": "singlet", "starts_relaxed": {"by the learned potential": 40, "by DFT, until clearly higher": 2}, "in_PBE0-D3(BJ)": {"bonds_to_the_centre": [{"ligand": "CH2Ph", "count": 1, "distances_Å": {"Si–C": 1.892}, "bond_order": 0.77, "relaxed_force_constant_N_per_m": 253, "ligand's_intrinsic_charge_e": -0.34}, {"ligand": "NMe2", "count": 3, "distances_Å": {"Si–N": 1.719}, "bond_order": 0.83, "relaxed_force_constant_N_per_m": 417, "ligand's_intrinsic_charge_e": -0.36}], "angles_degrees": {"C–Si–N": [107, 109, 112], "N–Si–N": [107, 110, 111]}, "centre's_charge_e": {"intrinsic": 1.42, "Bader": 3.08}, "dipole_moment_D": 0.98, "highest_filled_level_eV": -6.0, "orbital_gap_eV": 5.72, "zero_point_energy_kJ_per_mol": 967.4, "entropy_at_298_K_J_per_mol_K": 613, "strongest_harmonic_infrared_bands_[cm⁻¹,km/mol]": [[1022, 371], [1236, 163], [2971, 251], [2979, 364], [3013, 278]], "atoms_Å": "Si 0.000 0.000 0.000; C 3.266 -0.763 -1.518; C 3.823 -1.565 -2.502; C 3.566 -2.928 -2.519; C 2.753 -3.477 -1.539; C 2.197 -2.671 -0.559; C 2.439 -1.299 -0.534; C 1.783 -0.416 0.477; H 3.467 0.303 -1.516; H 4.462 -1.123 -3.257; H 4.000 -3.557 -3.287; H 2.550 -4.542 -1.537; H 1.555 -3.110 0.197; H 2.344 0.517 0.566; H 1.791 -0.881 1.466; C -0.924 -2.207 1.371; N -0.966 -1.411 0.173; C -2.068 -1.757 -0.686; H -1.851 -2.112 1.955; H -0.102 -1.901 2.018; H -0.793 -3.273 1.142; H -1.972 -2.782 -1.067; H -3.029 -1.697 -0.154; H -2.115 -1.080 -1.537; C 0.256 2.335 1.550; N -0.540 1.236 1.073; C -1.952 1.443 1.278; H 0.008 3.281 1.044; H 0.099 2.495 2.625; H 1.318 2.150 1.396; H -2.515 0.568 0.951; H -2.332 2.316 0.725; H -2.172 1.608 2.340; C 0.113 -0.366 -2.759; N -0.135 0.506 -1.637; C -0.391 1.867 -2.025; H -0.751 -0.391 -3.438; H 0.983 -0.040 -3.343; H 0.309 -1.385 -2.424; H 0.462 2.308 -2.561; H -1.262 1.934 -2.692; H -0.593 2.484 -1.150"}}, {"species": "Si(NMe2)3", "name": "tris(dimethylamido)silicon", "formula": "C6H18N3Si", "spin": "doublet", "⟨S²⟩_in_ωB97M-V": 0.752, "starts_relaxed": {"by the learned potential": 32, "by DFT, until clearly higher": 1}, "in_PBE0-D3(BJ)": {"bonds_to_the_centre": [{"ligand": "NMe2", "count": 3, "distances_Å": {"Si–N": 1.728}, "bond_order": 0.89, "relaxed_force_constant_N_per_m": 370, "ligand's_intrinsic_charge_e": -0.33}], "angles_degrees": {"N–Si–N": [108, 110]}, "centre's_charge_e": {"intrinsic": 1.02, "Bader": 2.32}, "centre's_intrinsic_spin_population": 0.68, "dipole_moment_D": 0.96, "highest_filled_level_eV": -4.45, "orbital_gap_eV": 3.3, "zero_point_energy_kJ_per_mol": 650.1, "entropy_at_298_K_J_per_mol_K": 510, "strongest_harmonic_infrared_bands_[cm⁻¹,km/mol]": [[1016, 439], [1243, 182], [1325, 171], [2982, 630], [3016, 274]], "atoms_Å": "Si 0.000 0.000 0.000; C -2.294 -1.256 -1.024; N -1.234 -1.208 -0.052; C -1.082 -2.426 0.703; H -3.261 -1.434 -0.537; H -2.355 -0.309 -1.560; H -2.146 -2.060 -1.758; H -0.238 -2.343 1.391; H -0.901 -3.293 0.054; H -1.980 -2.638 1.297; C 0.064 0.941 -2.590; N -0.280 1.191 -1.214; C -0.769 2.521 -0.964; H -0.813 1.019 -3.247; H 0.477 -0.064 -2.700; H 0.816 1.653 -2.955; H -0.973 2.652 0.098; H -1.700 2.715 -1.516; H -0.042 3.284 -1.272; C 1.098 1.516 2.009; N -0.021 0.727 1.562; C -1.047 0.552 2.556; H 1.855 1.578 1.225; H 1.572 1.080 2.899; H 0.791 2.539 2.265; H -0.662 0.051 3.454; H -1.862 -0.047 2.151; H -1.459 1.520 2.874"}}, {"species": "CH2Ph", "name": "benzyl radical", "formula": "C7H7", "smiles": "[CH2]c1ccccc1", "spin": "doublet", "⟨S²⟩_in_ωB97M-V": 0.791}], "run_times": ["search over shapes, conformers and spins, with the learned potential OrbMol-v2, 3 runs (14 to 42 atoms): 38 to 291 s each on 4 vCPUs (AMD EPYC).", "PBE0-D3(BJ) relaxations and vibrations, in the DFT code, 2 runs (28 to 42 atoms): 95 to 491 s each on 16 vCPUs (AMD EPYC).", "single points in four functionals, with PBE0's charges and bond orders, in the DFT code, 2 runs (28 to 42 atoms): 55 to 322 s each on 16 vCPUs (AMD EPYC).", "PBE0-D3(BJ) relaxations and vibrations, in the DFT code (14 atoms): 91 s on 4 vCPUs (AMD EPYC).", "single points in four functionals, with PBE0's charges and bond orders, in the DFT code (14 atoms): 86 s on 4 vCPUs (AMD EPYC).", "CCSD(T) in a triple-zeta basis, and MP2 in a quadruple-zeta one, in the DFT code, 2 runs (28 to 42 atoms): 60 to 146 s each on one H200.", "CCSD(T) in a triple-zeta basis, and MP2 in a quadruple-zeta one, in the DFT code (14 atoms): 287 s on 16 vCPUs (AMD EPYC).", "PBE0-D3(BJ) single points of the two unrelaxed fragments, in the DFT code (28 atoms): 10 s on 16 vCPUs (AMD EPYC)."]}